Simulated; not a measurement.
{"formula": "Pt3Te4", "space_group": "R-3m", "property": "pair of antisites", "of": {"defect": "Pt and Te on each other's sites", "charge": 0}, "method": {"name": "r²SCAN+rVV10 supercell, relaxed in a fixed cell", "program": "dft", "known_error": "It wasn't checked against measurement; in seven tests a larger cell changed it by up to 0.34 eV, and may change it by more where the two atoms aren't neighbours or leave their sites."}, "notes": ["Two nearby atoms of unlike elements, from among Pt and Te, were exchanged in a supercell of 49 atoms that repeats every 10.6 Å, and all atoms were relaxed in the fixed cell.", "An element's sites are numbered in the order in which the structure lists them.", "The values leave out spin–orbit coupling."], "structure": {"cell": {"a": 3.996, "c": 35.965}, "sites": [["Pt", "3a", 0, 0, 0], ["Pt", "6c", 0, 0, 0.1464], ["Te", "6c", 0, 0, 0.2949], ["Te", "6c", 0, 0, 0.4459]], "relaxed_in": "r²SCAN+rVV10", "starting_structure": "a measured one from the Crystallography Open Database"}, "values": {"energy_to_exchange_two_nearby_atoms_eV": 2.6}, "ground_state": {"method": "r²SCAN+rVV10", "program": "dft", "energy_above_hull_meV_per_atom": 0, "magnetic_order": "none"}, "notes_on_the_results": {"notes": ["The cheapest pair is Pt2–Te2 (2.61 Å), whose exchange takes 2.60 eV.", "The mean distance to the atoms that were nearest to each site goes from 2.67 to 2.91 Å with Te on Pt2's site (4 Pt and 2 Te, which end at 2.58 to 3.28 Å) and from 2.61 to 2.72 Å with Pt on Te2's site (1 Te and 2 Pt, which end at 2.58 to 2.79 Å). The distances that shorten by 0.4 Å or more, to under 3.6 Å, are 1 Pt–Te from 3.53 to 2.75 Å, 2 Pt–Te from 3.53 to 3.01 Å and 2 Pt–Te from 4.00 to 3.51 Å. One Pt atom moves by 0.6 Å.", "A learned potential (PET-OMat) gave DFT its first guesses, and found no other low minimum by pushing the atoms around this pair, leaving aside any in which it goes back. Also relaxed: Pt1–Te1 (2.69 Å), 0.52 eV higher; Pt2–Te1 (4.52 Å), 0.53 eV higher. A further pair was relaxed only with that potential, which puts Pt1–Te2 (4.66 Å) higher, though it can misrank them."]}, "run_times": {"this_property": ["The learned potential PET-OMat, relaxations of a supercell with an antisite pair (49 atoms, 4 defect positions): 30 s on 16 vCPUs (AMD EPYC).", "r²SCAN+rVV10 relaxation in a fixed cell, 4 runs (49 atoms, 18 k-points): from 72 s (4 steps) to 1.9 min (5 steps) on 16 vCPUs (AMD EPYC), summing to 6.4 min.", "r²SCAN+rVV10 single point, 8 runs: from 28 s (7 atoms, 1,008 k-points) to 4.2 min (49 atoms, 144 k-points) on 16 vCPUs (AMD EPYC), summing to 16 min.", "r²SCAN+rVV10 single point (7 atoms, 126 k-points): 17 s on 4 vCPUs (AMD EPYC).", "Together these used 6.2 vCPU-hours.", "Its runs, timed or not, include those on the perfect crystal."]}}